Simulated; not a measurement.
{"material": "amorphous Si₉₅B₅ oxynitride with 80% N", "nominal_atomic_percent": {"B": 2.07, "N": 46.81, "O": 11.7, "Si": 39.41}, "how_its_cells_were_made": "The learned potential PET-MAD-S 1.6 cooled 6 melts of about 100 atoms (starting temperature 3800 to 4200 K) at 100 to 120 K/ps, with its pressure corrected to DFT's, to 45% of their starting temperature, and then to 300 K in a few ps. VASP, in r²SCAN+rVV10 without spin, then relaxed each glass's atoms and volume at 0 K. Springs kept the hot anions from pairing. So fast a quench leaves more disorder than a real glass has, and the composition may really crystallise or unmix.", "caution": "Some of these results are doubtful; see the notes after them.", "cell": "Number 5 of 6. One cell's values scatter about the glass's.", "atoms_in_the_cell": {"B": 2, "N": 48, "O": 11, "Si": 40}, "structure": {"method": "A learned potential's quench, last relaxed in r²SCAN+rVV10 by our DFT code.", "cubic_cell_side_angstrom": 10.458, "positions_angstrom": {"B": [[0.27, 8.43, 7.96], [9.6, 8.26, 5.49]], "N": [[0.16, 5.4, 5.04], [8.02, 5.74, 3.95], [6.7, 4.26, 5.74], [6.63, 8.91, 2.55], [1.77, 8.13, 7.86], [10.06, 8.82, 9.21], [3.63, 5.95, 7.48], [8.42, 0.44, 3.39], [4.43, 8.32, 6.69], [5.13, 4.61, 4.0], [4.34, 8.07, 3.81], [3.25, 6.74, 9.92], [7.27, 3.0, 0.12], [7.91, 0.15, 0.5], [6.47, 6.12, 7.95], [9.96, 2.48, 7.69], [7.79, 1.38, 5.99], [9.77, 1.92, 1.62], [3.91, 0.06, 3.07], [0.84, 3.76, 2.93], [10.01, 7.81, 6.7], [7.3, 8.26, 9.81], [10.37, 6.6, 2.6], [2.08, 2.22, 0.95], [1.74, 8.59, 3.21], [5.96, 6.8, 5.53], [10.29, 3.58, 10.02], [9.25, 8.58, 4.22], [0.77, 5.61, 8.06], [4.8, 8.46, 1.05], [2.58, 5.76, 3.28], [6.49, 9.58, 5.06], [3.12, 0.9, 7.77], [2.24, 3.52, 8.24], [4.24, 3.36, 6.69], [5.49, 1.44, 9.64], [5.96, 1.46, 2.08], [8.88, 5.09, 6.7], [8.86, 4.5, 1.72], [2.41, 9.79, 5.48], [8.99, 3.16, 4.17], [0.43, 0.73, 9.86], [7.13, 3.21, 8.01], [3.49, 2.88, 3.18], [10.15, 9.47, 1.57], [5.39, 1.77, 4.8], [4.81, 4.27, 9.36], [8.51, 0.44, 8.34]], "O": [[4.24, 9.41, 9.19], [0.5, 10.43, 7.19], [2.09, 9.04, 0.25], [1.81, 1.95, 5.96], [2.33, 7.17, 5.4], [1.48, 1.01, 3.44], [7.83, 7.03, 1.53], [4.28, 4.98, 1.45], [8.29, 5.42, 9.67], [5.95, 6.37, 0.12], [5.64, 0.36, 7.28]], "Si": [[4.88, 9.19, 2.59], [1.96, 2.41, 2.58], [6.45, 5.51, 4.59], [6.07, 3.04, 9.36], [3.57, 8.45, 10.32], [6.21, 0.65, 5.82], [2.73, 8.37, 6.41], [8.98, 4.72, 5.0], [4.48, 5.57, 0.0], [9.06, 0.39, 1.75], [8.25, 1.99, 7.56], [10.19, 0.88, 8.34], [6.57, 8.03, 1.02], [2.8, 7.35, 3.84], [2.87, 2.44, 7.09], [8.66, 4.04, 0.09], [2.37, 10.14, 3.75], [3.77, 4.35, 8.01], [4.59, 0.41, 8.56], [7.66, 9.4, 3.81], [9.71, 3.3, 2.58], [0.58, 9.58, 0.03], [5.31, 8.31, 5.19], [6.62, 1.41, 0.6], [7.31, 4.73, 7.24], [8.34, 9.63, 9.53], [10.33, 6.01, 6.65], [8.72, 6.03, 2.4], [0.56, 2.17, 0.37], [5.27, 3.41, 5.3], [1.94, 0.44, 6.6], [2.27, 6.56, 8.42], [7.15, 6.58, 9.42], [0.1, 8.3, 2.81], [0.53, 3.84, 8.46], [3.82, 4.55, 2.94], [4.73, 1.6, 3.13], [5.11, 6.75, 7.04], [8.39, 1.69, 4.49], [0.93, 5.37, 3.47]]}}, "density": {"method": "The volume that VASP's r²SCAN+rVV10 gave after the learned potential's quench.", "known_error": "It was 4% from the measured density (root mean square) in 45 oxide glasses and dense films.", "g_per_cm3": 2.89}, "thermal_conductivity": {"method": "Calculated by the harmonic theory of Allen and Feldman, in r²SCAN+rVV10 without spin, by our plane-wave PAW DFT code. That relaxed the cell's atoms again at its volume, to 0.003 eV/Å, and found its force constants by perturbation theory, at 500 eV and Γ. They were interpolated to 4×4×4 wavevectors, with the long-ranged forces of the Born charges. A mode's diffusivity sums its couplings to the others by the heat flux, and we gave that sum's delta function a Gaussian's standard deviation of 1.8 meV, which is four spacings of the lower half of the modes. The modes have Bose–Einstein statistics, and the structure is frozen at every temperature. Anharmonicity, the long free paths of sound waves, any electrons' heat and a film's interfaces are left out.", "known_error": "It usually reads low, and it failed its check on films. For about 55 bulk oxide glasses at room temperature, it gave a median 0.8 of the measured value, and 0.65 to 1.1 for eight in ten. About a quarter of those were measured as diffusivities, which we multiplied by our own heat capacities. For 19 oxide and nitride films the median was 0.8 too, but that range was 0.5 to 1.6, and it predicted the changes between one laboratory's films no better than assuming none. In–Zn and In–Ga–Zn oxides read 0.45 to 0.75, and no oxide of Hf or Zr could be checked. Other temperatures are nearly unchecked, and the cold values can be much lower still, as Si₃N₄'s was at 100 K.", "cautions": ["Some of these results are doubtful; see the notes after them."], "at_300_k_w_per_m_k": 1.41, "along_x_y_and_z_at_300_k_w_per_m_k": [1.31, 1.5, 1.43], "by_temperature_w_per_m_k": {"100 K": 0.507, "150 K": 0.829, "200 K": 1.08, "250 K": 1.27, "300 K": 1.41, "400 K": 1.6, "500 K": 1.72, "600 K": 1.8}, "notes_on_the_results": {"cautions": ["In this cell, halving or doubling the Gaussian changes the value at 100 K by 17%."]}}, "dielectric_response": {"method": "Perturbation theory in r²SCAN+rVV10 by our DFT code, on a shifted 2×2×2 mesh, with the ions' part from the harmonic modes at Γ. One soft mode can dominate that part in a cell.", "known_error": "These weren't themselves checked against measurements. In 356 oxide cells both constants were a median 2% above those of a method in VASP, whose static constant erred by about 25% against measured oxides. That one was 1.6 to 1.8 times too high for five of nine films with much La or Zr, and only 0.4 to 0.6 of the four highest measured constants, those of Nb₂O₅, SrTa₂O₆, LaLuO₃ and a bismuth borate.", "electronic_dielectric_constant": 3.72, "static_dielectric_constant": 7.46, "mean_born_charges_e": {"B": 2.2, "N": -2.37, "O": -2.02, "Si": 3.29}}, "notes_on_the_results": {"caution": ["In this cell, as last relaxed in r²SCAN+rVV10 by our DFT code, boron has only two neighbours within 2 Å at 1 of 2 sites. The learned potential's fast quench often leaves such atoms, which a real glass needn't have. In r²SCAN+rVV10, cells with them typically have a harmonic mode at 1,800 to 2,100 cm⁻¹, which cells without them lack."]}, "run_times": ["r²SCAN+rVV10 relaxation, perturbation theory with a field and Allen–Feldman sums in our DFT code (101 atoms): 322 s on 16 vCPUs (AMD EPYC)."]}